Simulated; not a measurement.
{"formula": "FeS2", "space_group": "Pa-3", "property": "sound speeds, the Debye temperature, and rough estimates of the thermal conductivity", "method": {"name": "Christoffel's equation for sound, starting from the crystal as relaxed in vdW-DF2", "program": "VASP 6.6.1", "run_in": "vdW-DF2", "by_quantity": ["Debye temperature, longitudinal speed of sound, transverse speed of sound: vdW-DF2, from the elastic constants"], "in_general": "The elastic constants, from strained cells in the ground state's own method, give the speeds and the Debye temperature. Cahill's model gives the conductivity of a glass, and Slack's formula a rough one for the crystal, with no scattering calculated and the anharmonicity guessed from Poisson's ratio. In our test on 51 measured crystals, with r²SCAN's elastic constants, Slack's was typically off by a factor of 2.6, either way. The ground state's own program gives the stresses. Our own scripts fit the elastic constants to them, and apply the published formulas."}, "values": {"longitudinal_sound_speed_of_a_polycrystal_in_km/s": 7.41, "shear_sound_speed_of_a_polycrystal_in_km/s": 4.72, "Debye_mean_of_the_sound_speeds_in_km/s": 5.16, "highest_sound_speed_in_any_direction_in_km/s": 7.96, "lowest_sound_speed_in_any_direction_in_km/s": 4.34, "acoustic_impedance_of_a_polycrystal_in_MRayl": 33.3, "Debye_temperature_from_the_elastic_constants_in_K": 626, "least_lattice_thermal_conductivity_at_300_K_by_Cahill's_model_in_W/(m_K)": 1.24, "lattice_thermal_conductivity_at_300_K_by_Slack's_formula_in_W/(m_K)": 39.7}, "structure": {"cell": {"a": 5.62}, "sites": [["Fe", "4a", 0, 0, 0], ["S", "8c", 0.3845, 0.3845, 0.3845]], "relaxed_in": "vdW-DF2", "starting_structure": "a measured one from the Crystallography Open Database"}, "notes_on_the_results": {"notes": ["Sound, from the elastic constants by VASP's vdW-DF2: in a polycrystal 7.41 km/s lengthwise and 4.72 in shear, from a bulk modulus of 113 GPa, a shear modulus of 100 GPa and a density of 4.49 g/cm³. Its acoustic impedance is 33.3 MRayl.", "The three waves' speeds in km/s are 7.96, 4.34 and 4.34 along a. Over all directions they range from 4.34 to 7.96.", "Debye temperature: 626 K, from a mean speed of 5.16 km/s, which is over the single crystal's directions and weights the slowest waves most.", "Cahill's model gives 1.24 W/(m K) at 300 K for the conductivity that its lattice would have as a glass, which is roughly the least that it could have.", "Slack's formula gives 40 W/(m K) at 300 K, for 12 atoms in the primitive cell and a Grüneisen parameter of 1.14, which is only guessed from Poisson's ratio, 0.16. No scattering of phonons was calculated."]}, "run_times": {"this_calculation": ["The learned potential PET-OMat, finite-difference Hessian to precondition DFT's relaxation, 2 runs (12 atoms): 9 s each on 4 vCPUs (Intel Xeon).", "VASP, vdW-DF2 relaxation in a fixed cell for the elastic constants, 2 runs (12 atoms, 432 k-points, 2 steps): 5.5 to 9.7 min each on 16 vCPUs.", "Together these used 4.1 vCPU-hours."]}}